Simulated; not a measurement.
{"material": "amorphous SiO₂/largely crystalline HfO₂ with an oxide layer of 50% La and 50% Y", "family": "dipole layers between amorphous silica and largely crystalline hafnia", "design": {"dopant": "Y", "codopant": "La", "share": 50}, "added_cations_1e14_per_cm2": {"La": 3.63, "Y": 3.63}, "method": "Learned potentials made this structure. NEP89 quenched the two films, and PET-MAD relaxed them, and then, with every mass set to 25 u, melted the middle of the stack at 5000 K, held it at 3200 K for 4.5 ps, cooled it to 1400 K in 9 ps and then to 100 K, and relaxed it. r²SCAN at 500 eV (PAW, Γ point, dipole correction) then relaxed it for up to 12 steps, towards 0.12 eV/Å. Atoms tagged 0 stayed where the potentials put them, and those tagged 2 moved as one body. The undoped stacks' and crystalline oxides' values were calculated beforehand in the DFT code, with the same PAW files. A threshold shift is the vacuum step of a blank, which is the same stack with a layer of HfO₂, less this stack's.", "check_against_measurements": "This method missed its check: for six elements, differences between mean shifts were 0.32 V off, where 0.25 was allowed and predicting no change gives 0.44. That supports a large change's direction, and not its size. The other quantities are unchecked. Measured with Y alone, in other stacks: −0.14 V for 0.1 nm of its oxide, and −0.22 V for 0.7 nm (Zheng et al., IEEE Transactions on Electron Devices, 2022).", "limits": "There is no silicon channel, gate metal or fixed charge, and the layer was put at the interface by hand. The potentials have no explicit long-range electrostatics. PET-MAD's energies favour large dipoles more than r²SCAN's do, so it probably exaggerates differences between layers. The slab's free faces can set its gap. The melt's height is fixed by an assumed volume for each oxide, which the added thickness mostly repeats.", "note": "This is one small glass. Its step scatters from glass to glass by 0.6 to 1.2 V, depending on the layer, so only the mean of many is a prediction. A state's shares are as the DFT code divides it among the atoms, and another division would give other shares.", "zero_of_the_shifts": "The blank only adds HfO₂ to HfO₂, which should shift nothing, yet its vacuum step lies 0.26 ± 0.05 V from that of the stack with no layer, for an unknown cause. So the zero of these shifts is unsure by about that much, and those from the blank were mostly more negative than the measured ones.", "threshold_shift_of_all_cells_V": {"mean": -0.47, "standard_error": 0.073, "cells": 127, "mean_from_the_stack_with_no_layer": -0.209}, "r2SCAN": {"vacuum_step_hafnia_less_silica_eV": -0.829, "slab_gap_eV": 4.212, "highest_filled_state_shares": {"Si": 0.0, "O": 0.95, "Hf": 0.04, "La": 0.0, "Y": 0.0}, "lowest_empty_state_shares": {"Si": 0.0, "O": 0.17, "Hf": 0.16, "La": 0.66, "Y": 0.0}, "threshold_shift_V": -0.645, "largest_force_left_eV_per_angstrom": 0.098, "dopants": {"La": {"effective_coordination_number": 4.65, "oxygen_bond_angstrom": 2.413, "share_of_its_oxygens_on_Si": 0.48, "share_of_its_oxygens_on_Hf": 0.62}, "Y": {"effective_coordination_number": 5.41, "oxygen_bond_angstrom": 2.269, "share_of_its_oxygens_on_Si": 0.56, "share_of_its_oxygens_on_Hf": 0.5}}, "Si_O_Si_bridges": 40, "oxygens_on_one_Si": 16, "O_O_bonds": 0}, "structure_from_the_learned_potentials": {"cell_angstrom": [10.5, 10.5, 29.0], "elements": "Si Si O O O O O Si O O Si O O O Si O O O Si O O Si Si O O O O Si O O O O Si O Si O Si O Si O O O O O Si O Si Si Si O O Si Si O O O O O O Si O O O O O Si O Si Si O Si O O O O Hf O Hf Hf Hf O O O O O O Hf Hf Hf O O O Hf Hf Hf O O O O O Hf O O O O Hf Hf O O Hf O Hf O O O Hf Hf O O O Hf Hf O O Hf O Hf Hf O Hf O Hf O O O O O O O O O O O O La La La Y O O O O O Y O O La O O O O O Y Y", "tags": "00011101010000001100100100011011000111101101111110000000010110110001011022212212211211211212211211212222111122221212121212111122212211111111222211111111111111111111", "positions_angstrom": [[7.484, 8.54, 6.091], [7.099, 0.85, 6.08], [1.597, 6.34, 5.749], [5.578, 0.36, 11.84], [5.035, 4.465, 17.737], [9.634, 8.786, 11.566], [4.735, 9.194, 8.758], [2.525, 7.375, 11.106], [6.748, 2.186, 5.213], [0.272, 0.617, 10.896], [2.865, 2.581, 6.216], [6.34, 3.605, 7.324], [8.898, 7.745, 6.138], [1.711, 3.65, 5.779], [1.023, 4.974, 6.39], [5.766, 0.5, 6.979], [0.947, 5.034, 12.328], [6.679, 2.506, 10.787], [5.43, 6.338, 5.854], [4.28, 2.982, 5.576], [8.252, 0.438, 11.405], [6.027, 9.98, 8.23], [9.657, 0.68, 7.91], [9.951, 2.933, 11.389], [5.428, 6.012, 7.47], [2.886, 7.628, 7.706], [1.308, 4.886, 7.992], [6.04, 4.093, 16.525], [1.514, 6.569, 10.128], [9.919, 5.189, 6.198], [6.678, 0.292, 9.428], [7.938, 2.08, 14.368], [6.574, 5.019, 8.106], [10.076, 2.051, 8.704], [5.82, 3.424, 5.783], [1.718, 2.794, 10.092], [6.766, 0.901, 10.898], [4.219, 3.557, 10.081], [0.828, 2.383, 15.719], [6.456, 7.503, 5.425], [3.599, 1.056, 10.254], [10.056, 4.986, 9.942], [7.07, 8.876, 7.639], [3.688, 6.411, 11.571], [5.74, 3.833, 10.708], [6.473, 4.843, 9.686], [10.138, 4.561, 11.519], [3.994, 0.814, 11.874], [9.499, 10.078, 10.666], [3.097, 2.569, 7.815], [2.08, 8.963, 5.619], [1.762, 10.338, 6.45], [2.645, 7.499, 6.101], [8.332, 1.097, 7.099], [2.472, 10.2, 7.894], [7.482, 9.965, 5.279], [10.321, 6.966, 8.149], [2.748, 8.712, 10.178], [4.007, 6.961, 5.412], [0.588, 5.867, 9.069], [3.263, 10.259, 12.877], [2.395, 1.121, 5.695], [9.383, 10.026, 9.045], [5.607, 4.409, 12.193], [0.201, 0.15, 6.779], [9.241, 6.435, 7.028], [7.943, 5.784, 7.719], [0.246, 2.116, 10.218], [3.154, 8.936, 8.627], [1.752, 7.831, 12.496], [3.186, 2.44, 9.453], [5.884, 4.93, 5.127], [5.512, 4.28, 21.857], [5.514, 7.78, 21.85], [8.039, 0.786, 22.051], [10.246, 7.149, 18.67], [8.036, 7.785, 22.048], [4.255, 0.78, 23.434], [9.42, 4.419, 17.372], [9.505, 4.282, 23.446], [2.785, 7.777, 22.041], [1.714, 8.044, 18.115], [1.198, 1.887, 14.204], [0.265, 0.793, 21.853], [8.688, 8.029, 19.398], [1.658, 2.574, 20.249], [4.257, 4.278, 23.44], [0.958, 9.889, 16.903], [5.853, 0.977, 19.524], [5.545, 2.532, 23.814], [9.93, 2.937, 18.734], [0.261, 4.28, 21.863], [9.505, 7.783, 23.435], [8.356, 8.102, 16.061], [5.108, 4.417, 19.801], [3.106, 2.526, 23.869], [1.058, 0.435, 18.587], [6.025, 5.26, 15.429], [0.297, 9.535, 23.797], [9.505, 5.336, 19.294], [1.674, 9.531, 22.33], [0.263, 7.779, 21.852], [2.789, 0.783, 22.044], [3.106, 9.528, 23.855], [9.308, 6.408, 16.972], [2.712, 0.907, 19.632], [2.47, 8.865, 14.138], [6.711, 8.121, 17.237], [8.356, 6.038, 23.868], [9.509, 0.784, 23.437], [5.516, 0.79, 21.855], [1.67, 2.53, 22.343], [10.318, 3.657, 15.74], [5.545, 9.531, 23.802], [7.169, 0.903, 17.93], [6.921, 6.033, 22.339], [0.735, 4.325, 19.696], [8.037, 4.283, 22.06], [3.809, 2.226, 12.64], [3.107, 6.033, 23.865], [6.7, 7.816, 19.312], [6.924, 9.535, 22.338], [2.227, 2.612, 16.507], [5.542, 2.691, 15.825], [6.971, 1.069, 15.892], [7.068, 2.418, 20.216], [4.254, 7.778, 23.429], [1.669, 6.027, 22.342], [8.358, 9.534, 23.866], [2.916, 7.614, 19.714], [0.296, 6.035, 23.814], [6.921, 2.534, 22.345], [4.352, 2.408, 19.802], [2.441, 9.524, 20.337], [6.689, 9.692, 20.171], [3.273, 4.197, 14.543], [1.291, 6.289, 20.176], [8.494, 7.072, 14.393], [3.675, 5.652, 19.833], [8.152, 9.986, 15.277], [8.358, 2.533, 23.873], [5.545, 6.032, 23.806], [0.297, 2.53, 23.816], [2.786, 4.279, 22.057], [7.353, 4.418, 13.781], [9.232, 1.029, 19.493], [9.667, 0.638, 13.788], [3.583, 1.798, 14.89], [4.627, 7.96, 18.779], [0.531, 8.969, 14.631], [5.32, 0.128, 15.48], [7.569, 3.784, 16.98], [6.548, 5.938, 20.082], [4.528, 9.056, 16.808], [3.404, 7.621, 15.38], [2.672, 10.168, 15.814], [2.989, 5.234, 16.403], [4.207, 0.207, 18.456], [10.45, 1.037, 16.205], [9.828, 8.858, 17.262], [1.104, 4.99, 17.829], [8.928, 5.293, 12.297], [3.192, 4.455, 12.444], [10.095, 7.193, 12.964]]}, "structure_after_r2SCAN": {"cell_angstrom": [10.5, 10.5, 29.0], "elements": "Si Si O O O O O Si O O Si O O O Si O O O Si O O Si Si O O O O Si O O O O Si O Si O Si O Si O O O O O Si O Si Si Si O O Si Si O O O O O O Si O O O O O Si O Si Si O Si O O O O Hf O Hf Hf Hf O O O O O O Hf Hf Hf O O O Hf Hf Hf O O O O O Hf O O O O Hf Hf O O Hf O Hf O O O Hf Hf O O O Hf Hf O O Hf O Hf Hf O Hf O Hf O O O O O O O O O O O O La La La Y O O O O O Y O O La O O O O O Y Y", "tags": "00011101010000001100100100011011000111101101111110000000010110110001011022212212211211211212211211212222111122221212121212111122212211111111222211111111111111111111", "positions_angstrom": [[7.484, 8.54, 6.091], [7.099, 0.85, 6.08], [1.597, 6.34, 5.749], [5.54, 0.453, 11.858], [4.917, 4.872, 17.491], [9.493, 8.774, 11.409], [4.735, 9.194, 8.758], [2.431, 7.473, 11.12], [6.748, 2.186, 5.213], [0.2, 0.659, 10.907], [2.865, 2.581, 6.216], [6.34, 3.605, 7.324], [8.898, 7.745, 6.138], [1.711, 3.65, 5.779], [1.023, 4.974, 6.39], [5.766, 0.5, 6.979], [0.87, 5.132, 12.282], [6.577, 2.558, 10.701], [5.43, 6.338, 5.854], [4.28, 2.982, 5.576], [8.206, 0.532, 11.351], [6.027, 9.98, 8.23], [9.657, 0.68, 7.91], [9.908, 2.995, 11.377], [5.428, 6.012, 7.47], [2.886, 7.628, 7.706], [1.308, 4.886, 7.992], [5.833, 4.628, 16.208], [1.543, 6.561, 10.108], [9.919, 5.189, 6.198], [6.654, 0.296, 9.428], [7.791, 2.57, 14.108], [6.574, 5.019, 8.106], [10.076, 2.051, 8.704], [5.82, 3.424, 5.783], [1.695, 2.814, 10.099], [6.699, 0.964, 10.872], [4.156, 3.676, 10.008], [0.652, 2.865, 15.519], [6.456, 7.503, 5.425], [3.645, 1.141, 10.198], [10.042, 4.989, 9.893], [7.07, 8.876, 7.639], [3.616, 6.583, 11.653], [5.666, 3.898, 10.661], [6.466, 4.899, 9.684], [10.077, 4.643, 11.484], [3.963, 0.937, 11.834], [9.425, 10.124, 10.625], [3.097, 2.569, 7.815], [2.08, 8.963, 5.619], [1.762, 10.338, 6.45], [2.645, 7.499, 6.101], [8.332, 1.097, 7.099], [2.472, 10.2, 7.894], [7.482, 9.965, 5.279], [10.321, 6.966, 8.149], [2.673, 8.768, 10.153], [4.007, 6.961, 5.412], [0.596, 5.876, 9.06], [3.12, 10.343, 12.651], [2.395, 1.121, 5.695], [9.36, 10.032, 9.014], [5.477, 4.516, 12.111], [0.201, 0.15, 6.779], [9.241, 6.435, 7.028], [7.943, 5.784, 7.719], [0.219, 2.157, 10.217], [3.154, 8.936, 8.627], [1.564, 7.966, 12.437], [3.164, 2.502, 9.437], [5.884, 4.93, 5.127], [5.113, 4.957, 21.515], [5.116, 8.458, 21.508], [7.641, 1.464, 21.709], [9.936, 7.822, 18.441], [7.638, 8.462, 21.706], [3.857, 1.457, 23.092], [9.294, 5.064, 16.972], [9.106, 4.96, 23.104], [2.387, 8.454, 21.699], [1.397, 8.689, 17.831], [1.108, 2.331, 14.037], [-0.134, 1.47, 21.511], [8.36, 8.65, 19.153], [1.277, 3.178, 19.91], [3.858, 4.956, 23.098], [0.66, 10.379, 16.616], [5.527, 1.635, 19.18], [5.147, 3.21, 23.472], [9.63, 3.586, 18.358], [-0.138, 4.958, 21.521], [9.107, 8.461, 23.093], [8.104, 8.621, 15.763], [4.788, 4.974, 19.493], [2.707, 3.203, 23.527], [0.694, 0.978, 18.291], [5.545, 5.801, 15.158], [-0.102, 10.212, 23.455], [9.252, 5.97, 18.914], [1.275, 10.208, 21.988], [-0.135, 8.456, 21.51], [2.391, 1.461, 21.702], [2.708, 10.206, 23.513], [9.231, 7.073, 16.646], [2.382, 1.56, 19.244], [2.204, 9.191, 13.986], [6.474, 8.655, 16.949], [7.957, 6.716, 23.526], [9.11, 1.462, 23.096], [5.118, 1.468, 21.513], [1.271, 3.208, 22.001], [10.228, 4.201, 15.415], [5.146, 10.209, 23.46], [6.944, 1.544, 17.626], [6.523, 6.71, 21.997], [0.467, 4.959, 19.361], [7.638, 4.961, 21.718], [3.74, 2.346, 12.583], [2.708, 6.71, 23.524], [6.386, 8.446, 19.032], [6.525, 10.212, 21.996], [1.969, 2.938, 16.46], [5.432, 3.182, 15.555], [6.798, 1.552, 15.58], [6.535, 3.222, 19.866], [3.856, 8.455, 23.087], [1.27, 6.705, 22.0], [7.96, 10.211, 23.524], [2.612, 8.248, 19.409], [-0.103, 6.712, 23.472], [6.523, 3.212, 22.003], [3.942, 3.024, 19.465], [2.165, 10.18, 19.995], [6.343, 10.357, 19.835], [3.071, 4.47, 14.449], [0.984, 6.951, 19.867], [8.21, 7.381, 14.186], [3.325, 6.212, 19.265], [7.925, 10.453, 14.931], [7.959, 3.21, 23.531], [5.146, 6.709, 23.464], [-0.101, 3.207, 23.475], [2.387, 4.957, 21.715], [7.149, 4.946, 13.665], [9.015, 1.609, 19.068], [9.533, 1.172, 13.552], [3.41, 2.207, 14.851], [4.332, 8.598, 18.5], [0.269, 9.36, 14.498], [5.121, 0.622, 15.221], [7.444, 4.545, 16.407], [6.184, 6.592, 19.782], [4.288, 9.592, 16.534], [3.173, 8.021, 15.243], [2.438, 10.588, 15.56], [2.888, 5.77, 16.212], [3.929, 0.853, 18.092], [10.154, 1.578, 15.932], [9.453, 9.524, 17.05], [0.911, 5.532, 17.507], [8.862, 5.442, 12.181], [3.082, 4.587, 12.36], [9.922, 7.341, 12.893]]}, "run_times": ["melt and quench of 2 cells with the learned potential PET-MAD, 64 runs (164 atoms): 2,555 to 6,030 s each on 4 vCPUs (AMD EPYC, Intel Xeon).", "r²SCAN relaxation, 128 runs (164 atoms): 91 to 1,056 s each on 16 vCPUs (AMD EPYC, Intel Xeon).", "HSE06 single point, 4 runs (164 atoms): 394 to 1,043 s each on 16 vCPUs (AMD EPYC, Intel Xeon)."]}